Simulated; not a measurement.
{"formula": "La6CoIr2Au", "space_group": "R3", "property": "optical response and colour of a metal", "method": {"name": "r²SCAN", "program": "dft", "known_error": "In our tests on 21 metals, its reflectance near 633 nm missed the measured one by 4 percentage points in the median, but by 19 to 28 in copper, TiN and AuAl₂, and in an earlier test by 38 in VN."}, "notes": ["The spectrum is that of independent particles, without local fields or spin–orbit coupling. The free electrons' damping isn't calculated, but taken as 0.1 eV. The transitions between bands are smeared by 0.1 eV, and their lifetimes, which would smooth peaks and dips, are left out.", "A reflectance is a flat surface's at normal incidence, and the colour is that of its mirror reflection in daylight. They and ε are means over polarisations. The film is free-standing and has that mean ε, and the sunlight is AM1.5G. The sphere is far smaller than the wavelength, and a value for a range is a mean over photon energy.", "r²SCAN misplaces the f levels of La, so the transitions from or to them are unreliable.", "The lowest plasmon is taken as the first energy at which ε₁ rises through zero with an ε₂ under 2, or under 5 if that zero is sharp. The strongest peak of energy loss can lie far higher. Over 8 eV ε₁ often grazes zero, so the plasmon can be many eV wide, and another zero could have counted. Its energy hasn't been tested against measurement.", "The remaining notes are on the crystal's structure and ground state.", "r²SCAN puts the magnetic metals Cr, Fe and Co too low in energy beside many of their compounds, so one that has been made can seem unstable, most of all where that element is among its competing phases."], "structure": {"cell": {"a": 7.243, "c": 20.098}, "sites": [["La", "9b", 0.0037, 0.3483, 0], ["La", "9b", 0.0304, 0.6893, 0.1595], ["Co", "3a", 0, 0, 0.4141], ["Ir", "3a", 0, 0, 0.0745], ["Ir", "3a", 0, 0, 0.5837], ["Au", "3a", 0, 0, 0.9103]], "relaxed_in": "r²SCAN", "starting_structure": "a calculated one from the Alexandria database"}, "values": {"unscreened_plasma_energy_of_free_electrons_eV": 2.0, "polarisation_of_plasmon_and_onset": "none, as they are those of the mean ε", "lowest_plasmon_eV": 11.08, "interband_onset_eV": null, "reflectance_percent": {"450 nm": 46, "550 nm": 49, "633 nm": 53, "650 nm": 54}, "permittivity_at_633_nm": {"ε1": -1.6, "ε2": 17}, "interband_ε2": {"0.5 eV": 61, "0.75 eV": 46, "1 eV": 37, "1.25 eV": 27, "1.5 eV": 22, "2 eV": 16, "3 eV": 13, "5 eV": 6.4}, "plasmonic_quality_−ε1/ε2_at_633_nm": 0.09, "colour_CIELAB": {"L*": 76, "a*": 0, "b*": 3, "C*": 3}, "sunlight_absorbed_by_an_opaque_piece_percent": 45, "daylight_through_a_10_nm_film_percent": 29, "width_of_hyperbolic_range_eV": 0.0, "absorption_of_a_small_sphere_in_water_um2_per_um3": {"400 to 700 nm": 17, "700 to 1350 nm": 5.9}, "mean_interband_ε2_from_800_to_2500_nm": 36}, "ground_state": {"method": "r²SCAN", "program": "dft", "energy_above_hull_meV_per_atom": 110, "magnetic_order": "none"}, "notes_on_the_results": {"notes": ["The mean ε₁ first rises through zero at 0.10 eV, but with an ε₂ of 302 that is too damped to count as a plasmon. The lowest zero that is sharp, or has little loss, is the plasmon at 11.08 eV.", "The mean ε₂ of the transitions between bands is already over 1 at 0.3 eV, the lowest energy that is looked at, so no onset is given. A clear window, in which it stays under 1 just above the plasmon, is looked for only where the plasmon lies under 5 eV.", "At 633 nm, depending on the polarisation, it reflects 51% across c and 57% along c, a contrast of 6 points.", "The absorption of a small sphere of it in water has no strong, clear peak between 0.5 and 5 eV, but rises to 82 μm² per μm³ by 5 eV. The sphere's plasmon needs ε₁ near −3.5 and a small ε₂.", "From 2.03 eV to 3.16 eV, ε₁ is negative for one polarisation and positive for another, and that is the widest of several such stretches. But to count as hyperbolic it has to be larger in size than ε₂ in both, and no such range is 0.05 eV wide. Within that stretch it comes nearest at 2.89 eV, where ε is 1.7 + 12i across c and −1.8 + 13i along c."]}, "run_times": {"this_property": ["r²SCAN single point with independent-particle optics (10 atoms, 6×6×6 k-mesh, 238 bands, k·p interpolation between the k-points): 4.9 min on 4 vCPUs (AMD EPYC)."]}}